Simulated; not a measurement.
{"formula": "KEr2CuSe4", "space_group": "Cmcm", "property": "Bader charges", "method": {"name": "r²SCAN, with Bader's analysis of the density", "program": "our DFT code", "known_error": "In our tests on ten compounds of lanthanides with 4f in the core, our DFT code's charge on the lanthanide was 0.03 to 0.08 e higher than VASP's, and no other element's differed by more."}, "notes": ["Sites are numbered by element in the order of the structure's list, and are given only where an element's atoms differ by 0.05 e or more.", "A Bader charge is not an oxidation state: in a salt it's usually smaller, and in an alloy it also counts how the atoms share the space.", "Our own script averages the atoms' charges, and gives any maximum of the density on a bond between two like atoms of a non-metal or metalloid to those atoms.", "The remaining notes are on the crystal's structure and ground state.", "Er is calculated as trivalent, with its 4f electrons held in the core, so their moment and levels are left out. Its PAW file is pslibrary's, regenerated with an added f projector that was set by agreement with VASP.", "r²SCAN puts Cu's and Ag's filled d levels too high, so such a compound's gap is typically 0.6 to 1.1 eV too narrow, and can close."], "values": {"mean_charges_e": {"K": 0.81, "Er": 1.9, "Cu": 0.33, "Se": -1.24}, "charges_of_unlike_sites_e": {"Se1": -1.35, "Se2": -1.12, "Se3": -1.24}, "mean_basin_volumes_Å3": {"K": 20.2, "Er": 15.7, "Cu": 14.4, "Se": 33.5}}, "structure": {"cell": {"a": 4.067, "b": 13.858, "c": 14.196}, "sites": [["K", "4c", 0, 0.1127, 0.25], ["Er", "8f", 0, 0.3657, 0.0648], ["Cu", "4c", 0, 0.8393, 0.25], ["Se", "4a", 0, 0, 0], ["Se", "4c", 0, 0.4356, 0.25], ["Se", "8f", 0, 0.265, 0.611]], "relaxed_in": "r²SCAN", "starting_structure": "a measured one from the Crystallography Open Database"}, "ground_state": {"method": "r²SCAN", "program": "our DFT code", "energy_above_hull_meV_per_atom": 0, "magnetic_order_without_4f_moments": "none"}, "run_times": {"this_property": ["Our DFT code, r²SCAN single point with Bader charges (16 atoms, 96 k-points): 53 s on 4 vCPUs (AMD EPYC)."]}}